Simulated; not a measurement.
{"formula": "Sr2ZnBiP", "space_group": "P2_1/m", "property": "point defect", "of": {"defect": "O on P's site"}, "method": {"name": "r²SCAN+rVV10 supercell at one k-point, searched from several starting structures in PBEsol, corrected for its size, and set against HSE06's band edges", "program": "VASP 6.6.1, with our DFT code for the band edges and the permittivity, and pydefect 0.10.1 for the correction"}, "notes": ["Charges from +1 to −1 were calculated, in a supercell of 50 atoms whose images lie 11.2 Å apart. There, at one mean-value k-point, away from Γ, VASP relaxed ten defect structures with PBEsol, and then, with r²SCAN+rVV10, the best at each charge that the defect held. A relaxation stops, often at its first step in the second functional, once it is predicted to gain under 4 meV more in the first or 8 meV in the second, and that gain is counted. One that runs out of steps may have up to 50 meV left. The size correction (after Kumagai and Oba) uses a static permittivity of 13 to 20 by axis.", "O₂ is taken as no richer than at 1000 K and 1 bar, and all else is at 0 K.", "The remaining notes are on the crystal's structure and ground state.", "Without spin–orbit coupling, the gap in r²SCAN+rVV10 of a compound of Pb, Bi or Po can be far wider than the real one, as it is in PbTe and Bi₂Te₃.", "With spin–orbit coupling a gap in r²SCAN+rVV10 is usually too narrow, so it needn't be nearer the real one than the gap without."], "caution": "Some of these results are doubtful; see the notes after them.", "values": {"host_band_gap_eV": 0.84, "stable_charges": [1, 0, -1], "transition_levels": [{"charges": "+1/0", "above_valence_band_eV": 0.41, "below_conduction_band_eV": 0.42}, {"charges": "0/-1", "above_valence_band_eV": 0.6, "below_conduction_band_eV": 0.23}], "formation_energy_with_fermi_level_at_valence_band_top_eV": {"+1": 1.23, "0": 1.64, "-1": 2.24}, "formation_energy_with_fermi_level_in_mid_gap_eV": 1.64, "growth_for_these_energies": {"favours_the_defect": "most", "chemical_potentials_from_elements_at_0_K_eV": {"O": -4.91, "P": -1.21}, "in_equilibrium_with": ["solid Sr₄Bi₃ (structure by analogy)", "solid Sr₄Zn₅₁ from the Materials Project", "solid Sr₂ZnP₂ from Alexandria", "solid SrZn₂P₂ from the Materials Project", "solid Sr₄Bi₂O from the Materials Project"]}, "unpaired_electrons": {"+1": 0, "0": 1, "-1": 0}, "capture_of_a_carrier": {"charge_before": 1, "captures": "electron", "zero_phonon_line_eV": 0.42, "relaxation_energy_eV": 0.26, "mean_phonon_energy_meV": 9, "huang_rhys_factor": 30.0, "classical_barrier_to_nonradiative_capture_eV": 0.03, "emission_peak_if_radiative_eV": null, "emission_width_at_300_K_eV": null}}, "structure": {"cell": {"a": 7.585, "b": 4.484, "c": 9.378, "beta": 106.74}, "sites": [["Sr", "2e", 0.1946, 0.25, 0.3932], ["Sr", "2e", 0.2259, 0.25, 0.9733], ["Zn", "2e", 0.5191, 0.25, 0.74], ["Bi", "2e", 0.6938, 0.25, 0.3014], ["P", "2e", 0.8286, 0.25, 0.8235]], "relaxed_in": "r²SCAN+rVV10", "starting_structure": "a calculated one from the Alexandria database"}, "ground_state": {"method": "r²SCAN+rVV10", "program": "our DFT code", "energy_above_hull_meV_per_atom": 3, "magnetic_order": "none"}, "notes_on_the_results": {"notes": ["Aligned by the mean electrostatic potential, HSE06's valence-band top lies 0.18 eV below r²SCAN+rVV10's, and its conduction-band bottom 0.12 eV above r²SCAN+rVV10's, whose gap is 0.54 eV with the supercell's settings. These values leave out spin–orbit coupling, which narrows the ground state's gap by 0.14 eV. Unless it is said below, a deep level stays put while those edges move, so its depth changes by that edge's shift.", "At a charge of +1, it has 1 Zn at 1.96 Å and 3 Sr at 2.52 to 2.55 Å, where P had 1 Zn at 2.25 Å and 5 Sr at 2.94 to 3.05 Å (of which 2 Sr are now 3.58 Å away), and lies 0.5 Å off the site. At a charge of 0, with one unpaired electron, it has 1 Zn at 2.02 Å and 3 Sr at 2.47 Å, where P had 1 Zn at 2.25 Å and 5 Sr at 2.94 to 3.05 Å (of which 2 Sr are now 3.62 Å away), and lies 0.5 Å off the site. At a charge of −1, it has 1 Zn at 2.11 Å and 3 Sr at 2.40 to 2.43 Å, where P had 1 Zn at 2.25 Å and 5 Sr at 2.94 to 3.05 Å (of which 2 Sr are now 3.79 to 3.84 Å away), and lies 0.7 Å off the site, and one Zn atom has moved 0.9 Å towards the defect's site.", "These energies put the crystal 3 meV per atom above its competing phases of other formulas, which is within the functional's error, so it is taken as level with them, which narrows the chemical potentials' range or fixes them.", "At a charge of +1 the defect can capture an electron from the conduction-band bottom, which frees 0.42 eV. The atoms then move, by 4.7 amu^½ Å in mass-weighted distance, and give 0.26 eV to phonons, so the emission peaks at 0.16 eV. Of that relaxation, 0.06 eV is the correction for the cell's size, mostly for the ions' polarisation beyond it. The motion and its forces are only those within the cell. By the forces that set off that motion, the phonons' mean energy is 9 meV, and so the Huang–Rhys factor is 30. That makes the band 0.11 eV wide at half its height in the cold, and 0.27 eV at 300 K. The two states' parabolas cross 0.03 eV up, which is the classical barrier to capture without light. Any error in HSE06's gap passes into these energies. Stiff modes rule the phonons' mean energy, so the Huang–Rhys factor is a lower bound. By these energies so much of what the capture frees goes to phonons that it would hardly give light, so its peak and width are only for information. In our tests in GaN, this method's emission peaks were 0.15 to 0.9 eV too low.", "The charge 0 is stable by only 0.09 eV, which is within this method's error, so it may not be stable at all. Only the nearest neighbours are listed, so longer bonds may be left out."], "on_the_method": {"known_error": "Twenty donors' levels were 0.15 eV from measured ones on average, but the seven deeper than 0.1 eV were 0.4 off and the worst 1.4; formation energies were 0.5 eV off for Schottky and Frenkel pairs, nearly all in halides, and a like calculation of neutral oxygen vacancies was 0.8 eV off."}}, "run_times": {"this_property": ["Our DFT code, r²SCAN single point, 2 runs (10 atoms): 10 s (36 k-points) and 22 s (120 k-points) on 4 vCPUs (AMD EPYC).", "Our DFT code, r²SCAN single point with band energies (10 atoms, 72 k-points, bands at 134 k-points): 13 s on 16 vCPUs (AMD EPYC).", "Our DFT code, r²SCAN single point with band energies, 2 runs (10 atoms, 72 k-points): 16 s (bands at 16 k-points) and 16 s (bands at 15 k-points) on 4 vCPUs (AMD EPYC).", "Our DFT code, HSE06 single point with band energies (10 atoms, 50 k-points, bands at 1 k-point): 1.7 min on 16 vCPUs (AMD EPYC).", "Our DFT code, r²SCAN single point with band energies (10 atoms, 72 k-points, bands at 4 k-points): 19 s on 4 vCPUs (Intel Xeon).", "Our DFT code, r²SCAN DFPT Γ-point phonons, permittivity and Born charges with their ground state (10 atoms, 120 k-points, further k-points of its own for the field's response): 1.9 min on 16 vCPUs (AMD EPYC).", "pydefect, finite-size charge corrections, 10 runs: 1 to 2 s each on 4 vCPUs, summing to 19 s.", "Its runs, timed or not, include those on the perfect crystal, and any on an element, but not those behind its hull of competing phases."]}}